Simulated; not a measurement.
{"formula": "SrTa2N4", "space_group": "Cmcm", "property": "relaxed structure and formation energy", "method": {"name": "r²SCAN", "program": "dft", "known_error": "On compounds other than oxides and halides in our tests, it missed measured formation enthalpies by 0.06 eV per atom and volumes by 1.6% on average. Its competing phases and elements may have used any of our builds. Put on one zero, their energies agreed within 0.13 meV per atom in nine of ten, but about one magnetic run in fifty ended in another state."}, "notes": ["The values with spin–orbit coupling rest on a further run, with no atom moved. All the others leave it out.", "The hull is built from a list of measured and predicted phases of these elements, in the same method. Most of those were relaxed by a learned potential and then loosely by DFT, which in a few left the potential's cell as it was.", "In our tests the cohesive energies of 22 transition metals missed by 0.4 eV per atom on average, and a compound carries its elements' errors in proportion.", "A label such as N1 counts that element's sites, in the structure's order.", "The formation energy is relative to fcc Sr (ferromagnetic in r²SCAN, unlike the real metal; the moments lower that metal by about 8 meV per Sr atom), bcc Ta and N₂ molecules.", "Our list of phases has no other structure of this formula, so none was compared."], "caution": "Some of these results are doubtful; see the notes after them.", "values": {"formation_energy_eV_per_atom": -1.306, "energy_above_hull_meV_per_atom": 3, "cohesive_energy_eV_per_atom": 6.57, "band_gap_eV": 0.62, "gap_is_direct": false, "least_direct_gap_eV": 0.9, "density_g_per_cm3": 9.57, "volume_Å3_per_atom": 12.53, "magnetic_order": "none", "formation_energy_with_spin_orbit_eV_per_atom": -1.301, "band_gap_with_spin_orbit_eV": 0.61, "least_direct_gap_with_spin_orbit_eV": 0.9, "dimensions_of_bonding": 3, "is_polar": false, "nearest_neighbours_Å": {"Ta–N": 1.98, "Sr–N": 2.5}, "neighbours": {"Sr": "8 N (2 at 2.50, 4 at 2.63 and 2 at 2.90 Å) [1 more N at 3.31 Å]", "Ta": "6 N at 1.98 to 2.26 Å, 5 Ta (2 at 3.13, 1 at 3.25 and 2 at 3.28 Å) and 1 Sr at 3.27 Å [TaN₆ octahedron, uneven bonds, angles 79 to 101°]", "N1": "4 Ta at 2.26 Å and 2 Sr at 2.90 Å", "N2": "2 Ta at 1.98 Å (143° apart) and 2 Sr at 2.50 Å", "N3": "3 Ta (2 at 2.03 and 1 at 2.22 Å) and 2 Sr at 2.63 Å"}, "shortest_distances_of_other_pairs_Å": {"Sr–Sr": 3.13}, "lowest_mixture_of_other_formulas": [{"formula": "Ta3N5", "space_group": "Cmcm", "share_of_atoms": 0.571, "formation_energy_eV_per_atom": -1.274, "structure_is_from": "the Materials Project"}, {"formula": "Sr2TaN3", "space_group": "C2/c", "share_of_atoms": 0.429, "formation_energy_eV_per_atom": -1.357, "structure_is_from": "the Materials Project"}], "energy_above_that_mixture_meV_per_atom": 3}, "structure": {"cell": {"a": 3.131, "b": 10.521, "c": 10.651}, "sites": [["Sr", "4c", 0, 0.1102, 0.25], ["Ta", "8f", 0, 0.3648, 0.074], ["N", "4a", 0, 0, 0], ["N", "4c", 0, 0.4245, 0.25], ["N", "8f", 0, 0.2547, 0.6038]], "relaxed_in": "r²SCAN", "before_relaxation": {"source": "a calculated one from the Alexandria database", "space_group": "Cmcm", "cell": {"a": 3.152, "b": 10.573, "c": 10.718}, "sites": [["Sr", "4c", 0, 0.1099, 0.25], ["Ta", "8f", 0, 0.3651, 0.0735], ["N", "4a", 0, 0, 0], ["N", "4c", 0, 0.4244, 0.25], ["N", "8f", 0, 0.2549, 0.6042]]}}, "notes_on_the_results": {"notes": ["A learned potential took the relaxation's first steps, and DFT finished it. Its relaxation looked for no distortion of lower symmetry, except any that an order of spins or orbitals brings. A separate calculation of its harmonic phonons, in the same method, gave an imaginary mode. That may mean that the crystal would distort at 0 K. These values are for the structure as given.", "With a gap as narrow as this crystal's, r²SCAN can put the wrong valley lowest, as it does in Ge.", "Through its 8 N, Sr shares faces with 2 Sr, edges with 10 Ta, and corners with 2 Sr and 4 Ta. Through its 6 N, Ta shares edges with 5 Sr and 5 Ta, and corners with 2 Sr and 3 Ta (Ta–N–Ta 143 to 180°).", "The relaxed crystal is itself among the listed phases, one from Alexandria.", "No moments survive from a start with parallel spins.", "The band gap is indirect, from Γ to the zone-boundary point k = (0, 1, 0). The least direct gap lies at a point near k = (0, 0.91, 0.32). Here k is in the reciprocal axes of the conventional cell.", "At its size, the gap in r²SCAN is typically 20 to 40% too narrow, by our tests, and can be under half the real one."]}, "run_times": {"relaxation_and_ground_state": ["The learned potential PET-MAD, first guess at the structure, which DFT may not use (14 atoms): 9 s on 4 vCPUs (Intel Xeon).", "r²SCAN single point, 4 runs (14 atoms): from 8 s (80 k-points) to 16 s (320 k-points) on 4 vCPUs (AMD EPYC), summing to 51 s.", "r²SCAN relaxation (14 atoms, 96 k-points, 6 steps): 10 s on 16 vCPUs (AMD EPYC).", "r²SCAN single point with band energies (14 atoms, 180 k-points, bands at 124 k-points): 9 s on 16 vCPUs (AMD EPYC).", "r²SCAN single point with band energies, 2 runs (14 atoms, 180 k-points): 11 s (bands at 10 k-points) and 17 s (bands at 30 k-points) on 4 vCPUs (AMD EPYC).", "r²SCAN+SOC single point with band energies (14 atoms, 80 k-points, bands at 13 k-points): 12 s on 16 vCPUs (AMD EPYC).", "Together these used 14 vCPU-minutes."]}}